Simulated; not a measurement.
{"formula": "NH4FeMo2O8", "space_group": "Pnma", "property": "electric field gradients and quadrupole couplings", "method": {"name": "r²SCAN+U (U = 2.5 eV on Fe and 2.7 eV on Mo)", "program": "dft", "known_error": "In our tests on 74 crystals, none a known magnet or with a U, 83 quadrupole couplings lay typically 10% from the measured ones, but small ones can be far off, and in four salts with nearly degenerate d orbitals Fe's Mössbauer splittings were mostly 1.6 to 3 times too large."}, "notes": ["The gradients are for atoms at rest. Vzz is the tensor's principal value of largest size. A coupling is the size of eQVzz/h, for the isotope's tabulated quadrupole moment Q (Stone, IAEA, INDC(NDS)-0833, 2021). A site's number counts its element's sites in the structure's order.", "The gradients are those of the magnetic state, whose order, uneven filling of the orbitals or slight distortion can give a site a gradient or an asymmetry that the structure's symmetry forbids. Where it makes a site's atoms differ, the largest is given. An NQR line leaves out the hyperfine field of that order, which would split it.", "Our tests had no ²H, and no ¹⁴N in a molecule. Where water or a CH₃, NH₃ or NH₄ group turns, a measured coupling is an average, and can be far smaller.", "The remaining notes are on the crystal's structure and ground state.", "In our tests on oxides, the gap in r²SCAN with a U missed measured ones by 0.5 eV on average, and was about as often too wide as too narrow.", "r²SCAN+U can choose the wrong magnetic order, or give one to a crystal that really has none."], "caution": "Some of these results are doubtful; see the notes after them.", "structure": {"cell": {"a": 14.794, "b": 5.671, "c": 8.77}, "sites": [["N", "4c", 0.1178, 0.25, 0.0388], ["H", "4c", 0.0717, 0.25, 0.1263], ["H", "4c", 0.1815, 0.25, 0.085], ["H", "8d", 0.109, 0.1027, 0.9727], ["Fe", "4c", 0.3835, 0.25, 0.1893], ["Mo", "4c", 0.2203, 0.25, 0.4993], ["Mo", "4c", 0.4659, 0.25, 0.7924], ["O", "4c", 0.1354, 0.25, 0.3673], ["O", "4c", 0.3244, 0.25, 0.3926], ["O", "4c", 0.3648, 0.25, 0.6961], ["O", "4c", 0.4486, 0.25, 0.9913], ["O", "8d", 0.0306, 0.501, 0.7694], ["O", "8d", 0.204, 0.5111, 0.6103]], "relaxed_in": "r²SCAN+U (U = 2.5 eV on Fe and 2.7 eV on Mo)", "starting_structure": "a measured one from the Crystallography Open Database"}, "values": {"sites": {"N": {"Vzz_1e21_V_per_m2": 0.34, "asymmetry": 0.9, "Vzz_axis": "along b", "isotope": "14N", "quadrupole_coupling_size_MHz": 0.169, "highest_NQR_line_MHz": 0.165}, "H1": {"Vzz_1e21_V_per_m2": 3.02, "asymmetry": 0.01, "isotope": "2H", "quadrupole_coupling_size_MHz": 0.209, "highest_NQR_line_MHz": 0.157}, "H2": {"Vzz_1e21_V_per_m2": 3.0, "asymmetry": 0.01, "isotope": "2H", "quadrupole_coupling_size_MHz": 0.207, "highest_NQR_line_MHz": 0.156}, "H3": {"Vzz_1e21_V_per_m2": 3.06, "asymmetry": 0.02, "isotope": "2H", "quadrupole_coupling_size_MHz": 0.212, "highest_NQR_line_MHz": 0.16}, "Fe": {"Vzz_1e21_V_per_m2": -1.22, "asymmetry": 0.79}, "Mo1": {"Vzz_1e21_V_per_m2": 6.48, "asymmetry": 0.52, "isotope": "95Mo", "quadrupole_coupling_size_MHz": 3.45, "highest_NQR_line_MHz": 0.987}, "Mo2": {"Vzz_1e21_V_per_m2": 4.26, "asymmetry": 0.77, "isotope": "95Mo", "quadrupole_coupling_size_MHz": 2.26, "highest_NQR_line_MHz": 0.623}, "O1": {"Vzz_1e21_V_per_m2": 0.35, "asymmetry": 0.91, "isotope": "17O", "quadrupole_coupling_size_MHz": 0.215, "highest_NQR_line_MHz": 0.058}, "O2": {"Vzz_1e21_V_per_m2": 4.44, "asymmetry": 0.56, "isotope": "17O", "quadrupole_coupling_size_MHz": 2.75, "highest_NQR_line_MHz": 0.782}, "O3": {"Vzz_1e21_V_per_m2": 1.51, "asymmetry": 0.5, "isotope": "17O", "quadrupole_coupling_size_MHz": 0.934, "highest_NQR_line_MHz": 0.268}, "O4": {"Vzz_1e21_V_per_m2": 3.94, "asymmetry": 0.57, "isotope": "17O", "quadrupole_coupling_size_MHz": 2.44, "highest_NQR_line_MHz": 0.693}, "O5": {"Vzz_1e21_V_per_m2": 4.13, "asymmetry": 0.24, "isotope": "17O", "quadrupole_coupling_size_MHz": 2.56, "highest_NQR_line_MHz": 0.759}, "O6": {"Vzz_1e21_V_per_m2": 4.28, "asymmetry": 0.51, "isotope": "17O", "quadrupole_coupling_size_MHz": 2.65, "highest_NQR_line_MHz": 0.759}}}, "ground_state": {"method": "r²SCAN+U", "program": "dft", "energy_above_hull_meV_per_atom": 44, "magnetic_order": "antiferromagnetic"}, "notes_on_the_results": {"notes": ["By Löwdin's projections, N's p orbital along the axis of Vzz holds 1.40 electrons, and the two across it 1.41 each on average. These counts move charge from anions to cations, so they compare only between sites with like neighbours, and to about 0.03 electron. In our tests an imbalance of under 0.2 electron followed the gradient poorly.", "Where the asymmetry is near 1, Vzz's sign and axis say little."]}, "run_times": {"this_property": ["r²SCAN+U single point with electric field gradients (64 atoms, 60 k-points, spin-polarised): 3.0 min on 16 vCPUs (Intel Xeon).", "r²SCAN+U single point (64 atoms, 60 k-points, spin-polarised): 3.5 min on 16 vCPUs (Intel Xeon).", "Together these used 1.7 vCPU-hours."]}}